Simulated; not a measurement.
{"formula": "CaAu2Zn5", "space_group": "Immm", "property": "plasma frequency and Fermi velocity", "method": {"name": "r²SCAN", "program": "The DFT code and BoltzTraP2 26.3.1", "known_error": "In our tests on 28 metals, its plasma frequencies missed the measured ones by 13% in the median and were mostly too high, most of all in the magnets Fe and FeSn, at 1.7 and 2.6 times the measured."}, "notes": ["BoltzTraP2 interpolated the bands from 578 irreducible k-points. The sums over the Fermi surface are at 300 K, without spin–orbit coupling. The plasma frequency is Drude's, unscreened. All electrons are taken to have one mean free path λ, which isn't calculated. Correlations that make electrons heavier are left out."], "values": {"plasma_frequency_eV": 5.92, "rms_fermi_velocity_1e5_m_per_s": 8.03, "resistivity_times_mean_free_path_1e-16_ohm_m2": 11.9, "lowest_plasma_frequency_eV": 5.28, "highest_plasma_frequency_eV": 6.29, "resistivity_times_mean_free_path_along_best_axis_1e-16_ohm_m2": 10.4, "resistivity_times_mean_free_path_along_worst_axis_1e-16_ohm_m2": 14.8}, "structure": {"cell": {"a": 3.814, "b": 7.46, "c": 10.151}, "sites": [["Ca", "2a", 0, 0, 0], ["Au", "4j", 0.5, 0, 0.2432], ["Zn", "2d", 0.5, 0, 0.5], ["Zn", "8l", 0, 0.1903, 0.3679]], "relaxed_in": "r²SCAN", "starting_structure": "a calculated one from the Alexandria database"}, "ground_state": {"method": "r²SCAN", "program": "dft", "energy_above_hull_meV_per_atom": 56, "magnetic_order": "none"}, "notes_on_the_results": {"notes": ["The plasma frequency is 6.29 eV along c, 6.13 along a and 5.28 along b, with a root mean square of 5.92. On their own k-mesh, these sums have 0.38 states per eV and atom at the Fermi level.", "The resistivity times λ is 10.4 × 10⁻¹⁶ Ω m² along c, 11.4 along a and 14.8 along b, with a harmonic mean of 11.9."]}, "run_times": {"this_property": ["r²SCAN single point with band energies (8 atoms, 320 k-points, bands at 98 k-points): 23 s on 4 vCPUs (AMD EPYC).", "r²SCAN single point with band energies, 4 runs (8 atoms, 320 k-points): from 11 s (bands at 268 k-points) to 15 s (bands at 320 k-points) on 16 vCPUs (AMD EPYC), summing to 54 s.", "BoltzTraP2, band interpolation and Boltzmann transport, 3 runs (8 atoms, 6 bands): from 12 s (98 irreducible k-points) to 16 s (578 irreducible k-points) on 4 vCPUs (AMD EPYC), summing to 41 s.", "Together these used 19 vCPU-minutes."]}}